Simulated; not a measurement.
{"film": "Ir", "face": "Ir(111)", "precursor": "Ir(EtCp)(chd)", "co_reactants": ["chd"], "abbreviations": {"EtCpH": "1-ethylcyclopentadiene, C7H10", "EtCp": "ethylcyclopentadienyl, C7H9", "chd": "1,3-cyclohexadiene, C6H8", "C6H6": "benzene, C6H6"}, "about": "A calculated cycle of thermal atomic layer deposition (ALD), in growth on one face of the film itself, so it says nothing of nucleation on another material. Its values are calculated, and use a measurement only where they say so. The precursor and the process may never have been tried, and volatility wasn't calculated. * marks an adsorbed species, (g) a gas and (s) a solid. Formulas show which atoms are joined, and no multiple bonds.", "caveat": "In rev-vdW-DF2's tests of this slab with Cl, CO and an adatom, a finer k-mesh than the energies' moved an energy of adsorption by up to 0.02 eV (1.0%), a wider cell (where the site was the same) by 0.05 eV (2.3%), and more held layers by 0.06 eV (2.9%), where the percentages are of those energies' mean size.", "series": ["Thermal ALD on Ir(111) with chd, in which the metal's precursor changes", "Thermal ALD on Ir(111) from Ir(EtCp)(chd), in which the co-reactant changes", "Thermal ALD from Ir(EtCp)(chd) and chd, in which the film or its face changes"], "conditions": "Ir(EtCp)(chd) at 10 Pa for 2 s, then chd at 100 Pa for 10 s, each followed by 5 s in vacuum.", "method": {"slab": "The slab was cut from the crystal at rev-vdW-DF2's lattice (a = 3.859 Å), and is 11.1 Å thick, with its lowest 67% of atoms held.", "dft": "Plane-wave PAW DFT in our DFT code. Each adsorbed fragment and each step was calculated alone on a slab about 11 to 14 Å wide. Learned potentials proposed poses and paths, and rev-vdW-DF2 gave the structures and the adsorbates' harmonic vibrations. r²SCAN+rVV10, optB88-vdW and RPBE are single points on those. optB88-vdW is close kin to rev-vdW-DF2, so their agreement shows little. RPBE has no dispersion, and can leave a molecule unbound on those structures, which acts as a false barrier to its landing, so its kinetics means little for bulky precursors.", "network": "The steps were listed by rule: the loss of each ligand, the scissions of small fragments, chosen transfers of H and of ligands, and the ways to volatile products. A step outside that list may be faster. A metal complex or silane that any of our cycles doses is taken only in the pose in which it lands, even where a step makes it on the face. Some have a form that is lower by 0.2 to about 2 eV, so such a step can be far too slow. A larger ligand breaks down only by the one or two routes that a rough search with the learned potential PET-MAD found easiest, and takes H in one order. That choice matters: for one Ru precursor, adding other cycles' carbon fragments cut the growth 7 to 600 times, and the precursor's own deposition thousands of times.", "rates": "Harmonic transition-state theory, on the adsorbates' own modes less a saddle's lowest, with those under 50 cm⁻¹ raised to that, and ideal gases with their full entropy. There's no tunnelling, and equivalent paths count once. Diffusion and a molecule's landing in its adsorbed state are assumed to have no barrier. An atom joins or leaves a solid, with no barrier, as a bare adatom. On a flat face a lone one usually lies well above the solid, so the last ligand may leave more easily at a real step or island. A metal atom can also do so with one of the face's O, as at a kink, and in a further run with one halogen. Either can give etching, which may or may not be real. Where DFT's layers of a compound film's own elements, or of Al or Zn, gather into islands, atoms also pass straight between those and the solids, which can speed etching as well as growth, though a step's values are a lone adatom's. Other atoms first have to leave theirs.", "simulation": "Our own mean-field rate equations, with 15 sites a nm² and nothing fitted to measurements, ran from the clean face for up to 100 cycles. Residues can go on building up for thousands, so even a growth that isn't marked as still changing may later fall, or stop. By-products never return, one with a metal, Si or B but no C or H leaves no faster than its vapour pressure in that functional allows (where it isn't also a reactant, and the calculated solids and 100 Pa of O2 can make it up; RPBE's is often many powers of ten above the others', and can give false etching), and the face keeps its structure. In a cycle, residues stay on top and block the face, and a solid that their chemical potentials favour is only noted. The precursor was also run by itself, on the steps that all its cycles on this face share, and once more with its metal's carbides, nitrides, oxides and phosphides free to grow and one atomic layer of the film within reach. Any carbon of its own can also become graphite, with no barrier, in a third such run, and in no other. In those three its own O, and its N except on a nitride, are crowded as its other fragments are. No other solid has a surface of its own, so the model can miss the growth of an oxide that ends a real window. The cycles ended sooner only where they repeated exactly, or were very slow to integrate. Any others are marked as still changing if their deposit varied by over 5% plus 0.005 atoms a nm² in the last 30, unless they swing. A swing's mean can depend on the time steps. Bare foreign adatoms that are under 1e-20 a site name no solid, unless the face also holds islands of them, or bare carbon chains.", "crowding": "A fragment's binding weakens as in DFT's layers of it, or of one with the same two or more atoms other than H, and steeply beyond the densest, which a small cell can make too sharp for a large ligand. Any other, and NH3, is raised by the layer's spreading pressure times its van der Waals footprint, and if it's volatile by at most its binding. Any attraction in DFT's layers is left out, unless single atoms gather into islands. A gas with a calculated vapour pressure counts as volatile above 1e-4 Pa, a sharp switch that can itself start or stop the growth. Only this cycle's own layers lend their curves, so another cycle on this face may crowd the same fragment differently. A molecule that may lie on top of the layer takes almost no room, so one that evaporates slowly can pile up past a layer. A metal complex's saddle is raised as its reactants are, and any other by the mean of its two sides. There are no hydrogen bonds between unlike species, so NH3 and H2O are hindered too much. In 5678 of our rev-vdW-DF2 calculations of a fragment or a saddle in a layer of another, made after this rule was chosen, the mean rise was 0.52 eV, and 0.80 eV by this rule, whose mean error was 0.50 eV (77% of the rises' mean size). 40% of those layers were of O, CO, Cl or F, and 75% on pure metals. A full layer can jam, since a step's products need their whole size in it, which can give a false lack of growth. Growth can be very sensitive to those sizes: making one residue 7% smaller cut one cycle's a hundredfold, and giving fragments that differ only in H their own sizes, in place of one, moved some onsets by over 200 K, in several functionals alike. The model also assumes that H crowds only H, that bare metal atoms crowd only each other, that a co-reactant's own O, N, halogen, Si, B, Al or Zn species crowd only each other (but for O beside a halide or oxide precursor), and that all the rest crowd each other. In DFT's layers those groups do crowd each other. The assumption stands in for a real layer's defects and for reactions on top of it, so the groups' amounts can add up to more than a real face holds. One further run has a single group. Where a layer was calculated in two cells, and its lone fragment binds more strongly in the wider one than in the narrower, that gain is left out, as is any smaller repulsion."}, "checks_against_measurements": ["This model missed our pass mark against published processes (70% of each outcome right, and temperatures within 50 K, better than guessing their median and 75% in order). So did an earlier version, whose cases guided its changes. It ran at its own doses, on flat faces, and is fitted to no case, but wasn't built blind to any. Growth counted, self-limited or not, at any temperature that the paper tried, unless one foreign solid stayed favoured. The figures are rev-vdW-DF2's. Its new cases are too few for a pass. Of 6 processes that grew the metal, it grew it in 3, but all of those are just old cases with one more dose. In 6 that grew an oxide or a nitride, it grew no metal, but nothing else either. For 7 precursors, its temperatures of decomposition were a mean 219 K from the published ones (42% of the absolute temperature; +162 K with its sign), or 120 K (23%; +40 K) if their carbon can become graphite, against 85 K for guessing their median. Many of the published ones are only upper bounds, and one is disputed. On the old cases, which are no test of the changes, it grew the metal in 19 of the 24 that did (RPBE in 4, and rev-vdW-DF2 in 2 if every adsorbate crowds every other), and wrongly in 3 of the 11 that didn't. It was off by 78 K (16%; +58 K) in 18 lowest reported temperatures of growth, against 47 K for guessing, and by 267 K (50%; +255 K) in 8 of decomposition, or 126 K (24%; +37 K) with graphite, against 86 K. Temperatures outside 50 to 650 °C count as those ends, and without graphite 9 of the 15 precursors didn't decompose below 650 °C. Most of the processes that grew the metal burn the ligands of Ru, Rh or Ir, and none confirms the model's growth from a chloride, or of a silicide or an aluminide.", "Against the tabulated enthalpies of 26 whole reactions of 12 precursors (halides, carbonyls and RuO₄), for each molecule of precursor, the mean absolute error was 1.57 eV (47% of the mean size) in rev-vdW-DF2, 1.59 (47%) in r²SCAN+rVV10, 1.94 (57%) in optB88-vdW and 1.76 (52%) in RPBE. Every one was too far uphill in every method, so the methods' spread doesn't show this error. VASP repeated three of them in all but RPBE, and was a further 0.05 to 0.36 eV uphill (2% to 13% of the error). In rev-vdW-DF2, 93 differences between them of over 0.3 eV (5.1 on average) were 15% off, and 95% had the right sign. So rev-vdW-DF2 missed our pass mark (0.5 eV and 15%). For 3 that burn two precursors' ligands, the mean absolute error was 5.53 eV (8.9% of the mean size) in rev-vdW-DF2, 4.46 (7.1%) in r²SCAN+rVV10, 5.67 (9.1%) in optB88-vdW and 4.88 (7.8%) in RPBE. So rev-vdW-DF2 missed our pass mark (the same).", "Against 15 barriers of small molecules on Ru, Rh, Ir and NiAl, derived from measurements (three are those of functionals that match molecular beams, one of them RPBE), the mean absolute error was 0.41 eV (46% of the mean size) in rev-vdW-DF2, 0.50 (55%) in r²SCAN+rVV10, 0.35 (39%) in optB88-vdW and 0.16 (18%) in RPBE. On average rev-vdW-DF2 put the 7 from the gas 0.56 eV (77%) too low, the 5 splittings on the surface 0.29 eV (31%) too low and the 3 recombinations 0.28 eV (22%) too high. In rev-vdW-DF2, 29 differences between them of over 0.2 eV (0.87 on average) were 58% off, and 86% had the right sign. So rev-vdW-DF2 missed our pass mark (0.2 eV and 25%, with differences under 50% off and 85% right in sign). RPBE met it. Trends between faces are barely tested. No measured case had a halogen, a precursor or a large ligand, or was on Mo or a silicide.", "Against 9 binding energies of H, O and small molecules on Ru, Rh and Ir, derived from measurements, the mean absolute error was 0.33 eV (29% of the mean size) in rev-vdW-DF2, 0.49 (43%) in r²SCAN+rVV10, 0.33 (29%) in optB88-vdW and 0.29 (25%) in RPBE. In rev-vdW-DF2, all of them were too strong. RPBE's error is mostly that of NH₃ and two alkanes, which it binds too weakly or not at all. In rev-vdW-DF2, 7 differences between them of over 0.2 eV (0.61 on average) were 25% off, and 100% had the right sign. So rev-vdW-DF2 missed our pass mark (0.2 eV and 25%, with differences under 50% off and 85% right in sign). Trends between faces are barely tested. No measured case had a halogen, a precursor or a large ligand, or was on Mo or a compound."], "this_network": {"fragments": 68, "steps": {"with a saddle": 80, "with no saddle on their lowest proposed path": 1, "with an estimated top": 4}, "layers": 8}, "how_steps_are_given": "Each functional's list is the reaction energy and the barrier (electronic, in eV), and log10 of the rate constant per second at 200, 300 and 400 °C. All are for the bare face, and count from reactants that lie apart, so crowding changes them. A rate is the constant times each reactant's coverage, and a landing's is for one site at its dose's pressure. The bonds and the prefactor are rev-vdW-DF2's, and the prefactor goes with the electronic barrier at 300 °C. The lists of fastest steps rank only scissions, chosen transfers and desorption, and not additions or most other reverse steps, which may be faster.", "cycle": {"simulation": "rev-vdW-DF2's at 400 °C", "outcome": "no growth of Ir, with solid C favoured", "route": "A closed route for one unit of film, which doesn't run at any useful rate. It's pieced together from the commonest steps in any of that simulation's cycles, with a preference for taking up a co-reactant and for ordinary by-products.", "net": {"reaction": "Ir(EtCp)(chd)(g) + 3/16 chd(g) → Ir(s) + cyclo[C(CHCH3)CHCHCHCH](g) + C6H6(g) + 9/8 CH4(g)", "electronic energy, and free energy at 200, 300 and 400 °C with each gas at 1 bar, in eV": {"rev-vdW-DF2": [-0.78, -2.45, -2.76, -3.08], "r²SCAN+rVV10": [-0.67, -2.34, -2.65, -2.97], "optB88-vdW": [-0.92, -2.59, -2.9, -3.22], "RPBE": [-1.2, -2.87, -3.18, -3.5]}, "agreement": "The functionals agree on the sign at 300 °C, where they differ by up to 0.53 eV, or 18% of its mean size.", "by_other_methods": {"about": "Enthalpy at 298 K, partly from measurement. The gases and the solid's free atoms are in each method, in Gaussians, with rev-vdW-DF2's vibrations. The atoms condense by their elements' measured enthalpies of sublimation (CRC Handbook, 2000), and a compound forms from its elements in rev-vdW-DF2. It has no spin–orbit coupling, whose lowering of a heavy atom would put deposition further downhill. No rate or simulation uses it. Against the tabulated enthalpies of 12 reductions of gaseous halides and oxides by H₂, the mean absolute error was 0.46 eV (20% of the mean size) in ωB97M-V, 0.55 (23%) in ωB97M(2) and 0.35 (15%) in CCSD(T). So ωB97M-V missed our pass mark (0.5 eV and 15%). On the 26 reactions by which the slabs' methods were checked, the mean absolute error was 0.72 eV (21% of the mean size) in ωB97M-V, 0.85 (25%) in ωB97M(2) and 0.32 (9.4%) in CCSD(T). On the 3 that burn ligands, the mean absolute error was 1.68 eV (2.7% of the mean size) in ωB97M-V, 1.68 (2.7%) in ωB97M(2) and 0.32 (2.1%) in CCSD(T) (on the 1 that gave a value). No scored case had Rh or Ir.", "enthalpy_at_25_°C_eV": {"CCSD(T)": -0.14, "ωB97M-V": -0.37, "ωB97M(2)": 0.47}}}, "doses": [{"dose": "Ir(EtCp)(chd)", "sum": "Ir(EtCp)(chd)(g) + 3/2 CCHCHC(C)CHC* + 3 CCHCHC* → Ir(s) + cyclo[C(CHCH3)CHCHCHCH](g) + C6H6(g) + 9/2 CHCCHCHC*", "steps": [{"step": "Ir(EtCp)(chd)(g) → Ir(EtCp)(chd)*", "rev-vdW-DF2": [-1.29, 0.0, 3.6, 3.6, 3.5], "r²SCAN+rVV10": [-1.71, 0.0, 3.6, 3.6, 3.5], "optB88-vdW": [-1.39, 0.0, 3.6, 3.6, 3.5], "RPBE": [0.55, 0.55, -7.9, -6.9, -6.1]}, {"step": "Ir(EtCp)(chd)* → Ir(cyclo[CH2CHCHCHCHCH])(EtCp)* + H*", "rev-vdW-DF2": [-2.67, 0.52, 8.6, 9.6, 10.2], "r²SCAN+rVV10": [-2.94, 0.67, 7.0, 8.2, 9.1], "optB88-vdW": [-2.51, 0.51, 8.7, 9.6, 10.2], "RPBE": [-1.53, 0.06, 13.0, 13.1, 13.1], "bonds_at_the_saddle": "C–H 1.61 Å", "log10_prefactor": 14.1}, {"step": "Ir(cyclo[CH2CHCHCHCHCH])(EtCp)* → Ir(EtCp)* + cyclo[CH2CHCHCHCHCH]*", "rev-vdW-DF2": [-0.89, 0.58, 6.9, 7.9, 8.7], "r²SCAN+rVV10": [-1.0, 0.59, 6.8, 7.8, 8.6], "optB88-vdW": [-0.86, 0.59, 6.7, 7.8, 8.6], "RPBE": [-1.2, 0.55, 7.1, 8.1, 8.8], "bonds_at_the_saddle": "Ir–C 2.45 Å", "log10_prefactor": 13.0}, {"step": "Ir(EtCp)* → Ir(cyclo[C(CHCH3)CHCHCHCH])* + H*", "rev-vdW-DF2": [0.16, 0.78, 5.8, 7.0, 7.9], "r²SCAN+rVV10": [0.04, 0.83, 5.3, 6.6, 7.5], "optB88-vdW": [0.23, 0.81, 5.5, 6.8, 7.7], "RPBE": [0.61, 0.95, 4.0, 5.5, 6.6], "bonds_at_the_saddle": "C–H 1.87 Å", "log10_prefactor": 13.9}, {"step": "Ir(cyclo[C(CHCH3)CHCHCHCH])* → Ir* + cyclo[C(CHCH3)CHCHCHCH]*", "rev-vdW-DF2": [-0.03, 0.7, 2.7, 4.2], "r²SCAN+rVV10": [-0.05, 1.29, -0.6, 1.7, 3.3], "optB88-vdW": [0.04, 0.7, 2.7, 4.2], "RPBE": [0.49, 1.71, -5.0, -2.0, 0.2], "bonds_at_the_saddle": "Ir–C 2.68 Å", "log10_prefactor": 13.0}, {"step": "cyclo[C(CHCH3)CHCHCHCH]* → cyclo[C(CHCH3)CHCHCHCH](g)", "rev-vdW-DF2": [3.68, 3.68, -19.0, -12.3, -7.5], "r²SCAN+rVV10": [4.26, 4.26, -25.1, -17.3, -11.8], "optB88-vdW": [3.48, 3.48, -16.8, -10.5, -6.0], "RPBE": [1.67, 1.67, 2.4, 5.4, 7.5], "log10_prefactor": 20.1}, {"step": "cyclo[CH2CHCHCHCHCH]* → C6H6* + H*", "rev-vdW-DF2": [-0.47, 0.44, 9.3, 9.9, 10.4], "r²SCAN+rVV10": [-0.54, 0.41, 9.6, 10.2, 10.6], "optB88-vdW": [-0.41, 0.54, 8.2, 9.0, 9.6], "RPBE": [-0.35, 0.55, 8.1, 9.0, 9.6], "bonds_at_the_saddle": "C–H 1.50 Å", "log10_prefactor": 13.8}, {"step": "CCHCHC(C)CHC* → CCHCHCCHC* + C*", "times": "3/2", "rev-vdW-DF2": [0.07, 1.46, -2.2, 0.4, 2.3], "r²SCAN+rVV10": [-0.01, 1.42, -1.8, 0.8, 2.6], "optB88-vdW": [0.04, 1.51, -2.7, 0.1, 2.0], "RPBE": [0.05, 1.61, -3.8, -0.9, 1.2], "bonds_at_the_saddle": "C–C 2.71 Å", "log10_prefactor": 13.3}, {"step": "C6H6* → C6H6(g)", "rev-vdW-DF2": [2.29, 2.29, -6.0, -1.8, 1.1], "r²SCAN+rVV10": [2.73, 2.73, -10.8, -5.8, -2.3], "optB88-vdW": [2.04, 2.04, -3.4, 0.3, 2.9], "RPBE": [0.5, 0.5, 13.0, 13.1, 13.1], "log10_prefactor": 18.3}, {"step": "CCHCHCCHC* → CHCCHCHC* + C*", "times": "3/2", "rev-vdW-DF2": [0.17, 1.29, -0.2, 2.1, 3.8], "r²SCAN+rVV10": [0.1, 1.31, -0.5, 1.9, 3.6], "optB88-vdW": [0.2, 1.27, -0.1, 2.2, 3.9], "RPBE": [0.21, 1.31, -0.4, 1.9, 3.6], "bonds_at_the_saddle": "C–C 2.23 Å", "log10_prefactor": 13.4}, {"step": "C* + H* → CH*", "times": "3", "rev-vdW-DF2": [-0.47, 0.63, 6.5, 7.6, 8.4], "r²SCAN+rVV10": [-0.37, 0.68, 6.0, 7.2, 8.1], "optB88-vdW": [-0.5, 0.66, 6.2, 7.3, 8.2], "RPBE": [-0.54, 0.62, 6.6, 7.7, 8.5], "bonds_at_the_saddle": "C–H 1.53 Å", "log10_prefactor": 13.2}, {"step": "CCHCHC* + CH* → CHCCHCHC*", "times": "3", "note": "Its lowest proposed path had no saddle. Any further barrier is the height of a pose on that path over the lowest one.", "rev-vdW-DF2": [0.46, -1.8, 0.8, 2.7], "r²SCAN+rVV10": [0.66, 1.61, -4.1, -1.0, 1.1], "optB88-vdW": [0.28, 1.27, -0.4, 2.0, 3.6], "RPBE": [0.27, 1.25, -0.3, 2.1, 3.7], "log10_prefactor": 13.1}, {"step": "Ir* → Ir(s)", "reaction_energy_eV": {"rev-vdW-DF2": -1.83, "r²SCAN+rVV10": -1.93, "optB88-vdW": -1.73, "RPBE": -1.72}}]}, {"dose": "chd", "sum": "3/16 chd(g) + 9/2 CHCCHCHC* → 3/2 CCHCHC(C)CHC* + 3 CCHCHC* + 9/8 CH4(g)", "steps": [{"step": "chd(g) → chd*", "times": "3/16", "rev-vdW-DF2": [-2.53, 0.0, 5.0, 4.9, 4.9], "r²SCAN+rVV10": [-2.96, 0.0, 5.0, 4.9, 4.9], "optB88-vdW": [-2.38, 0.0, 5.0, 4.9, 4.9], "RPBE": [-0.81, 0.0, 5.0, 4.9, 4.9]}, {"step": "chd* → cyclo[CH2CHCHCHCHCH]* + H*", "times": "3/16", "rev-vdW-DF2": [-0.48, 0.44, 9.2, 9.8, 10.3], "r²SCAN+rVV10": [-0.6, 0.4, 9.6, 10.2, 10.6], "optB88-vdW": [-0.42, 0.53, 8.2, 9.0, 9.6], "RPBE": [-0.35, 0.56, 7.9, 8.8, 9.4], "bonds_at_the_saddle": "C–H 1.48 Å", "log10_prefactor": 13.7}, {"step": "cyclo[CH2CHCHCHCHCH]* → C6H6* + H*", "times": "3/16", "values": "as above"}, {"step": "C6H6* → cyclo[CCHCHCHCHCH]* + H*", "times": "3/16", "rev-vdW-DF2": [0.56, 1.2, 2.2, 4.2, 5.7], "r²SCAN+rVV10": [0.47, 1.16, 2.6, 4.5, 5.9], "optB88-vdW": [0.62, 1.29, 1.2, 3.4, 4.9], "RPBE": [0.6, 1.26, 1.6, 3.7, 5.2], "bonds_at_the_saddle": "C–H 1.58 Å", "log10_prefactor": 14.7}, {"step": "cyclo[CCHCHCHCHCH]* → cyclo[CCCHCHCHCH]* + H*", "times": "3/16", "rev-vdW-DF2": [0.26, 1.01, 3.8, 5.6, 6.9], "r²SCAN+rVV10": [0.37, 2.1, 4.2, 5.7], "optB88-vdW": [0.09, 0.84, 5.6, 7.1, 8.1], "RPBE": [-0.25, 0.51, 9.1, 10.0, 10.7], "bonds_at_the_saddle": "C–H 1.23 Å", "log10_prefactor": 14.5}, {"step": "cyclo[CCCHCHCHCH]* → CCHCHCHCHC*", "times": "3/16", "rev-vdW-DF2": [-0.6, 1.0, 3.3, 5.1, 6.3], "r²SCAN+rVV10": [-0.85, 1.04, 2.9, 4.7, 6.0], "optB88-vdW": [-0.36, 1.08, 2.5, 4.4, 5.7], "RPBE": [-0.09, 1.03, 3.0, 4.8, 6.1], "bonds_at_the_saddle": "C–C 1.85 Å", "log10_prefactor": 13.9}, {"step": "CCHCHCHCHC* → CCHCHCHCC* + H*", "times": "3/16", "rev-vdW-DF2": [0.47, 1.58, -1.3, 3.4], "r²SCAN+rVV10": [0.55, 1.74, -3.0, 0.0, 2.2], "optB88-vdW": [0.34, 1.5, -0.5, 2.1, 4.0], "RPBE": [0.12, 1.29, 1.7, 4.0, 5.5], "bonds_at_the_saddle": "C–H 1.41 Å", "log10_prefactor": 15.3}, {"step": "CCHCHCHCC* → CCHCHCHC* + C*", "times": "3/16", "rev-vdW-DF2": [-0.56, 0.9, 4.0, 5.6, 6.7], "r²SCAN+rVV10": [-0.75, 0.92, 3.8, 5.4, 6.6], "optB88-vdW": [-0.4, 1.0, 3.0, 4.8, 6.0], "RPBE": [-0.23, 1.04, 2.5, 4.4, 5.7], "bonds_at_the_saddle": "C–C 1.92 Å", "log10_prefactor": 13.5}, {"step": "CCHCHCHC* → CHCHCHC* + C*", "times": "3/16", "rev-vdW-DF2": [0.59, 1.66, -4.9, -1.9, 0.2], "r²SCAN+rVV10": [0.45, 1.64, -4.8, -1.8, 0.3], "optB88-vdW": [0.71, 1.67, -5.1, -2.1, 0.1], "RPBE": [0.73, 1.72, -5.6, -2.5, -0.3], "bonds_at_the_saddle": "C–C 2.58 Å", "log10_prefactor": 12.6}, {"step": "CHCCHCHC* → CCHCHC* + CH*", "times": "3", "note": "Its lowest proposed path had no saddle. Any further barrier is the height of a pose on that path over the lowest one.", "rev-vdW-DF2": [-0.46, 3.3, 4.9, 6.1], "r²SCAN+rVV10": [-0.66, 0.95, 3.2, 4.9, 6.1], "optB88-vdW": [-0.28, 0.99, 2.8, 4.5, 5.8], "RPBE": [-0.27, 0.98, 2.9, 4.6, 5.8], "log10_prefactor": 13.2}, {"step": "CHCHCHC* → CHCHC* + CH*", "times": "3/16", "rev-vdW-DF2": [-0.22, 0.89, 4.4, 6.0, 7.1], "r²SCAN+rVV10": [-0.3, 0.92, 4.0, 5.7, 6.8], "optB88-vdW": [-0.18, 3.8, 5.5, 6.7], "RPBE": [-0.19, 0.93, 3.9, 5.6, 6.7], "bonds_at_the_saddle": "C–C 1.95 Å", "log10_prefactor": 13.7}, {"step": "CHCHC* → CHC* + CH*", "times": "3/16", "rev-vdW-DF2": [0.0, 1.27, 0.6, 2.9, 4.5], "r²SCAN+rVV10": [-0.08, 1.32, 0.2, 2.5, 4.1], "optB88-vdW": [0.05, 1.3, 0.4, 2.7, 4.3], "RPBE": [0.01, 1.29, 0.5, 2.8, 4.4], "bonds_at_the_saddle": "C–C 2.00 Å", "log10_prefactor": 14.1}, {"step": "CHCCHCHC* + C* → CCHCHCCHC*", "times": "3/2", "rev-vdW-DF2": [-0.17, 1.11, 1.1, 3.2, 4.6], "r²SCAN+rVV10": [-0.1, 1.21, 0.0, 2.3, 3.9], "optB88-vdW": [-0.2, 1.07, 1.6, 3.5, 4.9], "RPBE": [-0.21, 1.1, 1.3, 3.3, 4.8], "bonds_at_the_saddle": "C–C 2.23 Å", "log10_prefactor": 13.0}, {"step": "CCHCHCCHC* + C* → CCHCHC(C)CHC*", "times": "3/2", "rev-vdW-DF2": [-0.07, 1.39, -2.1, 0.5, 2.3], "r²SCAN+rVV10": [0.01, 1.43, -2.6, 0.1, 1.9], "optB88-vdW": [-0.04, 1.46, -2.8, -0.1, 1.8], "RPBE": [-0.05, 1.56, -3.9, -1.1, 1.0], "bonds_at_the_saddle": "C–C 2.71 Å", "log10_prefactor": 12.7}, {"step": "CHC* + H* → C2H2*", "times": "3/16", "rev-vdW-DF2": [-0.56, 0.78, 5.0, 6.4, 7.4], "r²SCAN+rVV10": [-0.46, 0.82, 4.5, 6.0, 7.1], "optB88-vdW": [-0.61, 0.83, 4.4, 5.9, 7.0], "RPBE": [-0.61, 0.81, 4.7, 6.1, 7.1], "bonds_at_the_saddle": "C–H 1.48 Å", "log10_prefactor": 13.2}, {"step": "C2H2* → 2 CH*", "times": "3/16", "rev-vdW-DF2": [-0.63, 0.63, 6.7, 7.7, 8.5], "r²SCAN+rVV10": [-0.71, 0.61, 6.9, 7.9, 8.7], "optB88-vdW": [-0.56, 0.67, 6.2, 7.4, 8.2], "RPBE": [-0.58, 0.66, 6.4, 7.5, 8.3], "bonds_at_the_saddle": "C–C 2.33 Å", "log10_prefactor": 13.3}, {"step": "CH* → C* + H*", "times": "21/8", "rev-vdW-DF2": [0.47, 1.1, 2.6, 4.5, 5.8], "r²SCAN+rVV10": [0.37, 1.05, 3.2, 4.9, 6.2], "optB88-vdW": [0.5, 1.9, 3.9, 5.3], "RPBE": [0.54, 1.9, 3.9, 5.3], "bonds_at_the_saddle": "C–H 1.53 Å", "log10_prefactor": 14.2}, {"step": "CH* + H* → CH2*", "times": "9/8", "rev-vdW-DF2": [0.74, 0.82, 3.5, 5.1, 6.3], "r²SCAN+rVV10": [0.85, 0.91, 2.5, 4.3, 5.6], "optB88-vdW": [0.67, 0.78, 3.9, 5.5, 6.5], "RPBE": [0.67, 0.77, 4.0, 5.5, 6.6], "bonds_at_the_saddle": "C–H 1.13 Å", "log10_prefactor": 12.3}, {"step": "CH2* + H* → CH3*", "times": "9/8", "rev-vdW-DF2": [0.09, 0.4, 8.4, 9.2, 9.7], "r²SCAN+rVV10": [0.17, 0.41, 8.4, 9.1, 9.7], "optB88-vdW": [0.0, 0.43, 8.1, 8.9, 9.5], "RPBE": [-0.06, 0.39, 8.6, 9.3, 9.8], "bonds_at_the_saddle": "C–H 1.51 Å", "log10_prefactor": 12.7}, {"step": "CH3* + H* → CH4*", "times": "9/8", "rev-vdW-DF2": [0.13, 0.71, 5.5, 6.8, 7.7], "r²SCAN+rVV10": [0.25, 0.75, 5.1, 6.5, 7.4], "optB88-vdW": [0.08, 0.77, 4.9, 6.3, 7.3], "RPBE": [-0.22, 0.69, 5.7, 7.0, 7.9], "bonds_at_the_saddle": "C–H 1.51 Å", "log10_prefactor": 13.0}, {"step": "CH4* → CH4(g)", "times": "9/8", "rev-vdW-DF2": [0.14, 0.14, 11.4, 11.5, 11.5], "r²SCAN+rVV10": [0.19, 0.19, 10.9, 11.0, 11.1], "optB88-vdW": [0.18, 0.18, 11.0, 11.1, 11.2], "RPBE": [-0.09, 0.0, 13.0, 13.1, 13.1], "log10_prefactor": 12.7}]}]}, "competing_reactions": {"fastest_steps_of_each_reactant_and_ligand": {"Ir(EtCp)(chd)*": [{"step": "Ir(EtCp)(chd)* → Ir(chd)* + (EtCp)*", "note": "Its top is the highest of several saddles.", "rev-vdW-DF2": [-2.9, 0.42, 9.3, 9.9, 10.4], "r²SCAN+rVV10": [-3.12, 0.38, 9.8, 10.3, 10.7], "optB88-vdW": [-2.75, 0.55, 8.0, 8.8, 9.4], "RPBE": [-2.21, 1.06, 2.5, 4.3, 5.6], "bonds_at_the_saddle": "Ir–C 2.13 Å", "log10_prefactor": 13.6}, {"step": "Ir(EtCp)(chd)* → Ir(cyclo[CH2CHCHCHCHCH])(EtCp)* + H*", "values": "as above"}, {"step": "Ir(EtCp)(chd)* → Ir(cyclo[C(CHCH3)CHCHCHCH])(chd)* + H*", "rev-vdW-DF2": [-2.99, 0.61, 8.1, 9.1, 9.9], "r²SCAN+rVV10": [-3.33, 0.62, 7.9, 9.0, 9.8], "optB88-vdW": [-2.77, 0.73, 6.8, 8.0, 9.0], "RPBE": [-1.42, 0.77, 6.4, 7.7, 8.7], "bonds_at_the_saddle": "C–H 1.44 Å", "log10_prefactor": 14.5}, {"step": "Ir(EtCp)(chd)* → Ir(EtCp)(chd)(g)", "rev-vdW-DF2": [1.29, 1.29, 5.0, 7.3, 9.0], "r²SCAN+rVV10": [1.71, 1.71, 0.5, 3.6, 5.8], "optB88-vdW": [1.39, 1.39, 3.9, 6.4, 8.2], "RPBE": [-0.55, 0.0, 13.0, 13.1, 13.1], "log10_prefactor": 18.7}], "chd*": [{"step": "chd* → cyclo[CH2CHCHCHCHCH]* + H*", "values": "as above"}, {"step": "chd* → chd(g)", "rev-vdW-DF2": [2.53, 2.53, -7.9, -3.2, 0.0], "r²SCAN+rVV10": [2.96, 2.96, -12.5, -7.0, -3.3], "optB88-vdW": [2.38, 2.38, -6.3, -1.9, 1.1], "RPBE": [0.81, 0.81, 10.5, 11.9, 12.9], "log10_prefactor": 19.0}], "(EtCp)*": [{"step": "(EtCp)* → cyclo[C(CHCH3)CHCHCHCH]* + H*", "rev-vdW-DF2": [-0.56, 0.42, 9.7, 10.3, 10.8], "r²SCAN+rVV10": [-0.69, 0.35, 10.5, 10.9, 11.3], "optB88-vdW": [-0.5, 0.51, 8.7, 9.5, 10.0], "RPBE": [-0.36, 0.56, 8.2, 9.0, 9.7], "bonds_at_the_saddle": "C–H 1.39 Å", "log10_prefactor": 14.0}]}, "the_precursor_alone": {"about": "One dose and purge of the precursor on the clean face at 400 °C, in rev-vdW-DF2's simulation.", "gases_given_off_less_taken_up_per_nm2": {"H2(g)": 7.2, "C6H6(g)": 0.3}, "left_on_each_nm2": {"CCHCHC(C)CHC*": 1.3, "CCHCHCHC*": 1.1, "CCHCHC*": 0.45, "C*": 0.38}, "one_of_its_routes": "Ir(EtCp)(chd)(g) → Ir(s) + C6H6(g) + CCHCHC(C)CHC* + 4 H2(g)", "steps": [{"step": "Ir(EtCp)(chd)(g) → Ir(EtCp)(chd)*", "values": "as above"}, {"step": "Ir(EtCp)(chd)* → Ir(chd)* + (EtCp)*", "values": "as above"}, {"step": "Ir(chd)* → Ir(cyclo[CH2CHCHCHCHCH])* + H*", "rev-vdW-DF2": [-0.08, 0.57, 8.1, 8.8, 9.4], "r²SCAN+rVV10": [-0.14, 0.59, 7.8, 8.7, 9.2], "optB88-vdW": [-0.04, 0.58, 8.0, 8.8, 9.3], "RPBE": [0.04, 0.87, 4.9, 6.2, 7.2], "bonds_at_the_saddle": "C–H 1.53 Å", "log10_prefactor": 13.9}, {"step": "(EtCp)* → cyclo[C(CHCH3)CHCHCHCH]* + H*", "values": "as above"}, {"step": "Ir(cyclo[CH2CHCHCHCHCH])* → Ir* + cyclo[CH2CHCHCHCHCH]*", "rev-vdW-DF2": [0.1, 0.68, 4.5, 5.6, 6.4], "r²SCAN+rVV10": [0.0, 0.62, 5.2, 6.2, 6.9], "optB88-vdW": [0.19, 0.78, 3.5, 4.8, 5.7], "RPBE": [0.91, 1.55, -4.7, -2.0, -0.1], "bonds_at_the_saddle": "Ir–C 2.31 Å", "log10_prefactor": 11.6}, {"step": "cyclo[C(CHCH3)CHCHCHCH]* → cyclo[C(CHCH2)CHCHCHCH]* + H*", "rev-vdW-DF2": [-0.11, 0.69, 6.5, 7.6, 8.4], "r²SCAN+rVV10": [-0.17, 0.67, 6.8, 7.9, 8.6], "optB88-vdW": [-0.03, 0.81, 5.4, 6.7, 7.6], "RPBE": [0.09, 0.87, 4.6, 6.1, 7.1], "bonds_at_the_saddle": "C–H 1.48 Å", "log10_prefactor": 13.7}, {"step": "cyclo[C(CHCH2)CHCHCHCH]* → cyclo[C(CHCH)CHCHCHCH]* + H*", "rev-vdW-DF2": [0.07, 0.71, 6.8, 8.0, 8.8], "r²SCAN+rVV10": [-0.05, 0.63, 7.7, 8.7, 9.4], "optB88-vdW": [0.15, 0.82, 5.6, 7.0, 7.9], "RPBE": [0.12, 0.77, 6.1, 7.4, 8.3], "bonds_at_the_saddle": "C–H 1.47 Å", "log10_prefactor": 14.2}, {"step": "cyclo[C(CHCH)CHCHCHCH]* → cyclo[C(CHC)CHCHCHCH]* + H*", "rev-vdW-DF2": [0.06, 0.56, 8.6, 9.4, 10.0], "r²SCAN+rVV10": [0.03, 0.53, 8.9, 9.7, 10.3], "optB88-vdW": [0.1, 0.62, 8.0, 8.9, 9.6], "RPBE": [0.09, 0.58, 8.3, 9.2, 9.8], "bonds_at_the_saddle": "C–H 1.54 Å", "log10_prefactor": 14.3}, {"step": "cyclo[C(CHC)CHCHCHCH]* → cyclo[C(CHC)CCHCHCH]* + H*", "rev-vdW-DF2": [0.53, 1.11, 2.8, 4.6, 5.9], "r²SCAN+rVV10": [0.48, 1.11, 2.7, 4.6, 5.9], "optB88-vdW": [0.61, 1.22, 1.5, 3.6, 5.0], "RPBE": [0.58, 1.19, 1.9, 3.9, 5.3], "bonds_at_the_saddle": "C–H 1.56 Å", "log10_prefactor": 14.3}, {"step": "cyclo[CH2CHCHCHCHCH]* → C6H6* + H*", "values": "as above"}, {"step": "cyclo[C(CHC)CCHCHCH]* → cyclo[C(CHC)CCCHCH]* + H*", "rev-vdW-DF2": [0.47, 1.09, 3.6, 5.5, 6.9], "r²SCAN+rVV10": [0.55, 1.16, 3.0, 5.0, 6.4], "optB88-vdW": [0.32, 1.01, 4.5, 6.3, 7.5], "RPBE": [0.08, 0.84, 6.3, 7.8, 8.8], "bonds_at_the_saddle": "C–H 1.49 Å", "log10_prefactor": 15.2}, {"step": "cyclo[C(CHC)CCCHCH]* → CCHCHC(C)CHC*", "note": "Its top is the highest of several saddles.", "rev-vdW-DF2": [-0.96, 0.18, 11.5, 11.8, 12.0], "r²SCAN+rVV10": [-1.16, 0.16, 11.7, 11.9, 12.1], "optB88-vdW": [-0.8, 0.26, 10.6, 11.0, 11.3], "RPBE": [-0.69, 0.26, 10.6, 11.0, 11.3], "bonds_at_the_saddle": "C–C 1.81 Å", "log10_prefactor": 13.3}, {"step": "C6H6* → C6H6(g)", "values": "as above"}, {"step": "2 H* → H2*", "times": "4", "rev-vdW-DF2": [0.96, 1.01, 4.0, 6.0, 7.3], "r²SCAN+rVV10": [1.18, 1.19, 2.2, 4.4, 6.0], "optB88-vdW": [0.88, 0.95, 4.7, 6.5, 7.8], "RPBE": [0.77, 0.93, 4.9, 6.7, 7.9], "bonds_at_the_saddle": "H–H 0.76 Å", "log10_prefactor": 14.9}, {"step": "H2* → H2(g)", "times": "4", "rev-vdW-DF2": [0.05, 0.05, 11.1, 11.0, 11.0], "r²SCAN+rVV10": [0.06, 0.06, 11.0, 10.9, 10.9], "optB88-vdW": [0.06, 0.06, 11.0, 10.9, 10.9], "RPBE": [-0.02, 0.0, 11.8, 11.6, 11.5], "log10_prefactor": 11.4}, {"step": "Ir* → Ir(s)", "values": "as above"}]}, "by_thermodynamics": {"about": "Each reactant's most favourable overall reaction by itself or with the film, whatever its rate, among the calculated solids and this network's gases, by rev-vdW-DF2's free energy at 300 °C.", "Ir(EtCp)(chd)": {"reaction": "Ir(EtCp)(chd)(g) → Ir(s) + 35/4 C(s) + 17/4 CH4(g)", "electronic energy, and free energy at 200, 300 and 400 °C with each gas at 1 bar, in eV": {"rev-vdW-DF2": [-5.58, -7.75, -8.15, -8.54], "r²SCAN+rVV10": [-5.75, -7.93, -8.33, -8.71], "optB88-vdW": [-5.77, -7.94, -8.34, -8.73], "RPBE": [-4.66, -6.84, -7.24, -7.62]}, "agreement": "The functionals agree on the sign at 300 °C, where they differ by up to 1.10 eV, or 14% of its mean size."}, "chd": {"reaction": "chd(g) → 4 C(s) + 2 CH4(g)", "electronic energy, and free energy at 200, 300 and 400 °C with each gas at 1 bar, in eV": {"rev-vdW-DF2": [-2.61, -3.19, -3.29, -3.38], "r²SCAN+rVV10": [-2.76, -3.33, -3.44, -3.53], "optB88-vdW": [-2.65, -3.22, -3.32, -3.42], "RPBE": [-2.14, -2.71, -2.81, -2.91]}, "agreement": "The functionals agree on the sign at 300 °C, where they differ by up to 0.63 eV, or 20% of its mean size."}}, "decomposition_in_the_gas": {"method": "Single points in Gaussian bases in our DFT code, on PBE0-D3(BJ) structures, for the single steps that a search with the learned potential OrbMol-v2 found likeliest. Saddles have transition-state theory's rates, and bonds that break without one a ceiling, from rejoining at every collision. The rates are for 10 Pa of the vapour in 100 Pa of N2, and are forward ones alone, so less is lost where the products rejoin. Surfaces, chains and routes of several steps aren't counted, and can be far faster. Against 5 measured rates of silanes' and aluminium alkyls' eliminations at high pressure, the rates were off by a mean factor of 18.1 in ωB97M-V, 19.8 in PBE0-D3(BJ) and 86.0 in r²SCAN-D4. As free-energy barriers, in ωB97M-V, 8 differences between them of over 0.2 eV (0.68 on average) were 29% off, and 100% had the right sign. So ωB97M-V missed our pass mark (tenfold, with differences under 50% off and 85% right in sign). No transition metal's rate was checked, nor the slowing at low pressure. These rates aren't in the simulation.", "Ir(EtCp)(chd)": {"fastest_at_400_°C": "Ir(EtCp)(chd) → Ir(cyclo[C(CH2)CHCHCHCH])(chd) + CH3", "doubts": ["A cyclic diene can pass its hydrogens to the metal and on to another ligand, or lose them as H2, in several steps, which the total lacks."], "log10 of a ceiling on the calculated channels' forward rate per second at 200, 300 and 400 °C": {"ωB97M-V": [-18.8, -12.1, -7.4], "PBE0-D3(BJ)": [-17.1, -10.7, -6.2], "r²SCAN-D4": [-13.6, -7.8, -3.8], "ωB97M(2)": [-19.1, -12.3, -7.6], "CCSD(T)": [-18.1, -11.6, -7.0]}}, "chd": {"fastest_at_400_°C": "chd → cyclo[CH2CHCHCHCHCH] + H", "doubts": ["A molecule with a ring or a multiple bond often falls apart fastest by a shift of hydrogen, a retro-ene step or its ring's opening, which the total lacks."], "log10 of a ceiling on the calculated channels' forward rate per second at 200, 300 and 400 °C": {"ωB97M-V": [-17.9, -11.9, -7.6], "PBE0-D3(BJ)": [-15.8, -10.2, -6.2], "r²SCAN-D4": [-14.8, -9.3, -5.4], "ωB97M(2)": [-18.4, -12.3, -7.9], "CCSD(T)": [-18.5, -12.3, -8.0]}}}}, "simulated_growth": {"about": "Simulated every 25 °C. Growth is the metal's atoms a nm² in the last cycle, and counts from 0.15. It's unlimited, as in chemical vapour deposition, if it's over 30 or if a dose of the precursor by itself still deposits over a quarter as much after 200 to 1,900 s of it, on the shared steps, which lack any traps or routes that this cycle's add. That deposit may then still be changing, by tenfold or more. What one reactant deposits otherwise is named at about that share, and etching is a net loss of the metal. Such rates assume an endless supply of gas. Self-limited growth needn't be saturated, since the cycle may clear the residues that stop a reactant by itself. A window is where growth is self-limited, the metal's share of the deposit is within 9 at.% of the film's, the precursor doesn't go on depositing with its residues, and no foreign solid is named. One is named only if it's favoured at the end of every dose (in unlimited growth, of the precursor's), among the elements and the incomplete set of compounds, nearly all binary, that were calculated. The face also has to hold over one atom a nm² of each of its foreign elements, even if only in whole ligands, so a solid may be favoured within a window too. Of several, the one that gains most for each of its atoms is named, though another may be more stable. Where the cycles swing, and no solid passes that test in all of them, one that passes it in over half of them is named. All four functionals put every checked deposition from a halide, a carbonyl or RuO4 too far uphill, by about half of its enthalpy's mean size, so a lack of growth, or etching, may be false even where they agree.", "doubt": "The precursor's carbon has no sink in the model's main runs, so any that stays shuts the face, and limits the growth by assumption. A lack of deposition by the precursor alone, or a window's upper end, is therefore no sign that it's stable. In the other limit, if its carbon can also become graphite with no barrier, which may be too easy, the precursor alone first goes on depositing at 350 °C in rev-vdW-DF2. Only bare C atoms and chains become graphite, so any other fragments can jam the face, and delay that by over 100 K.", "rev-vdW-DF2": {"outcomes": {"50 to 250 °C": "no growth of Ir", "275 to 650 °C": "no growth of Ir, with solid C favoured"}, "°C": [100, 150, 200, 250, 300, 350, 400], "Ir in a cycle": [0, 0, 0, 0, 0, 0, 0], "Ir from the precursor alone, with no sink for its carbon": [0, 0, 0, 0, 0, 0, 0], "Ir from the precursor alone, if its residues can form solids, and its carbon graphite, with no barrier": [0, 0, 0, 0, 0, 0.45, 3.6], "where_the_layer_swings_from_cycle_to_cycle_so_that_the_last_ones'_mean_is_given": "500 to 550 °C", "C left in broken ligands by its first dose": [16, 17, 17, 16, 17, 17, 17], "at_400_°C_where_the_cycles_give_no_growth": {"left_on_each_nm2": {"CCHCHC*": 1.8, "CCHCHCHC*": 1.6, "CCHCHC(C)CHC*": 0.5}, "most_limiting_step": "Ir(EtCp)(chd)* → Ir(chd)* + (EtCp)*, in the dose and purge of Ir(EtCp)(chd). Its barrier on the bare face is 0.42 eV. Made ten times faster both ways, it raises the growth a few cycles later from 0.0014 to 0.007, the most of 18 tried that pile up no residue. Over the last 20 of 200 more cycles the mean growth is 0.0031 with that haste, and 0.0013 without."}}, "r²SCAN+rVV10": {"outcomes": {"50 to 325 °C": "no growth of Ir", "350 to 650 °C": "no growth of Ir, with solid C favoured"}, "°C": [100, 150, 200, 250, 300, 350, 400], "Ir in a cycle": [0.013, 0, 0, 0, 0.0077, 0, 0], "Ir from the precursor alone, with no sink for its carbon": [0, 0, 0, 0, 0, 0, 0], "Ir from the precursor alone, if its residues can form solids, and its carbon graphite, with no barrier": [0, 0, 0, 0, 0, 0, 2.2], "still_changing_in_the_last_cycle": "125 °C", "where_the_layer_swings_from_cycle_to_cycle_so_that_the_last_ones'_mean_is_given": "500 and 550 to 575 °C", "C left in broken ligands by its first dose": [17, 17, 18, 17, 17, 18, 18], "at_400_°C_where_the_cycles_give_no_growth": {"left_on_each_nm2": {"CCHCHCHC*": 2.4, "CCHCHC*": 1.6, "CCHCHC(C)CHC*": 0.054}, "most_limiting_step": "None was confirmed. Making Ir(EtCp)(chd)* → Ir(cyclo[C(CHCH3)CHCHCHCH])(chd)* + H* ten times faster both ways raises the growth a few cycles later from 9.2e-05 to 0.00048, the most of 25 tried that pile up no residue, but that gain fades. Over the last 20 of 200 more cycles the mean growth is 5.6e-05 with that haste, and 4.5e-05 without. No other step was followed so long."}}, "optB88-vdW": {"outcomes": {"50 °C": "no growth of Ir", "75 to 125 °C": "no growth of Ir, with solid C favoured", "150 to 200 °C": "no growth of Ir", "225 to 650 °C": "no growth of Ir, with solid C favoured"}, "°C": [100, 150, 200, 250, 300, 350, 400], "Ir in a cycle": [0.0065, 0, 0, 0, 0, 0, 0], "Ir from the precursor alone, with no sink for its carbon": [0.018, 0, 0, 0, 0, 0, 0], "Ir from the precursor alone, if its residues can form solids, and its carbon graphite, with no barrier": [0.018, 0, 0, 0, 0, 0.87, 4.6], "where_the_layer_swings_from_cycle_to_cycle_so_that_the_last_ones'_mean_is_given": "525 to 575 °C", "C left in broken ligands by its first dose": [10, 15, 17, 17, 18, 18, 18], "at_400_°C_where_the_cycles_give_no_growth": {"left_on_each_nm2": {"CCHCHCHC*": 1.8, "CCHCHC*": 1.1, "CCHCHC(C)CHC*": 0.78, "CHCCHCHC*": 0.051}, "most_limiting_step": "Ir(EtCp)(chd)* → Ir(cyclo[CH2CHCHCHCHCH])(EtCp)* + H*, in the dose and purge of Ir(EtCp)(chd). Its barrier on the bare face is 0.51 eV. Made ten times faster both ways, it raises the growth a few cycles later from 0.00063 to 0.0046, the most of 20 tried that pile up no residue. Over the last 20 of 200 more cycles the mean growth is 0.0054 with that haste, and 0.00065 without."}}, "RPBE": {"outcomes": {"50 to 625 °C": "no growth of Ir", "650 °C": "no growth of Ir, with solid C favoured"}, "°C": [100, 150, 200, 250, 300, 350, 400], "Ir in a cycle": [0, 0, 0, 0, 0, 0, 0], "Ir from the precursor alone, with no sink for its carbon": [0, 0, 0, 0, 0, 0, 0], "Ir from the precursor alone, if its residues can form solids, and its carbon graphite, with no barrier": [0, 0, 0, 0, 0, 0, 0], "C left in broken ligands by its first dose": [0, 0, 0, 0, 0, 0, 0], "at_400_°C_where_the_cycles_give_no_growth": {"left_on_each_nm2": {}, "most_limiting_step": "Ir(EtCp)(chd)* → Ir(cyclo[CH2CHCHCHCHCH])(EtCp)* + H*, in the dose and purge of Ir(EtCp)(chd). Its barrier on the bare face is 0.06 eV. Made ten times faster both ways, it raises the growth a few cycles later from 1.3e-05 to 2.3e-05, the most of 28 tried that pile up no residue. Over the last 20 of 200 more cycles the mean growth is 2.2e-05 with that haste, and 1.2e-05 without."}}, "rev-vdW-DF2, if every adsorbate crowds every other": {"50 to 350 °C": "no growth of Ir", "375 to 650 °C": "no growth of Ir, with solid C favoured"}}, "one_simulated_cycle": {"about": "Cycle 100 of rev-vdW-DF2's simulation at 400 °C, on each nm². Only the largest amounts are given.", "doses": [{"dose": "Ir(EtCp)(chd)", "gases_given_off_less_taken_up": {}, "left_after_its_purge": {"CCHCHC*": 1.8, "CCHCHCHC*": 1.6, "CCHCHC(C)CHC*": 0.5}}, {"dose": "chd", "gases_given_off_less_taken_up": {"chd(g)": -27, "C6H6(g)": 27, "H2(g)": 27}, "left_after_its_purge": {"CCHCHC*": 1.8, "CCHCHCHC*": 1.6, "CCHCHC(C)CHC*": 0.5}}]}, "simulated_window_up_to_400_°C": {"rev-vdW-DF2": "none", "r²SCAN+rVV10": "none", "optB88-vdW": "none", "RPBE": "none", "agreement": "No functional has one.", "rev-vdW-DF2, if every adsorbate crowds every other": "none"}}